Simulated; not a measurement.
{"formula": "YBO3", "space_group": "Cmcm", "property": "quasiparticle band gap", "method": {"name": "G₀W₀ from r²SCAN, without phonons or spin–orbit coupling, but for the values that name the coupling", "program": "dft", "known_error": "In our tests on 11 crystals to which it gave over 7 eV, G₀W₀ from r²SCAN missed the measured band gap by 0.45 eV on average and by up to 0.9, and was too wide in all five oxides and too narrow in three of four fluorides."}, "notes": ["For the gap with spin–orbit coupling, each band edge is moved as the coupling moves it in r²SCAN.", "Excitons absorb light below this gap: by some tens of meV in a covalent semiconductor, by up to several tenths of an eV in an oxide, and by 1 to 4 eV where molecular ions or separate groups, such as NO₂⁻ or VO₄³⁻, hold them.", "The DFT code gives the quasiparticle levels, and our own scripts extrapolate them in plane waves and k-points and interpolate them onto a denser mesh of k-points.", "Coordinates of k are in the reciprocal axes of the conventional cell."], "values": {"band_gap_eV": 8.24, "gap_type": "indirect, but nearly direct", "valence_top_at": "Γ", "conduction_bottom_at": "zone-boundary point k = (0.5, 0.5, 0)", "least_direct_gap_eV": 8.27, "least_direct_gap_at": "zone-boundary point k = (0.5, 0.5, 0)", "numerical_error_eV": 0.11, "quasiparticle_weight_at_valence_top": 0.8, "quasiparticle_weight_at_conduction_bottom": 0.84, "gap_between_the_same_states_in_r²SCAN_eV": 5.88, "gap_between_the_same_states_with_bare_exchange_eV": 16.4, "band_gap_with_spin_orbit_eV": 8.24, "least_direct_gap_with_spin_orbit_eV": 8.27}, "structure": {"cell": {"a": 11.34, "b": 6.538, "c": 8.821}, "sites": [["Y", "4a", 0, 0, 0], ["Y", "8e", 0.3296, 0, 0], ["B", "4c", 0, 0.4241, 0.25], ["B", "8g", 0.1204, 0.7862, 0.25], ["O", "4c", 0, 0.8818, 0.25], ["O", "8f", 0, 0.3156, 0.1066], ["O", "8g", 0.1085, 0.5568, 0.25], ["O", "16h", 0.1751, 0.1587, 0.6084]], "relaxed_in": "r²SCAN", "starting_structure": "a calculated one from the Materials Project"}, "ground_state": {"method": "r²SCAN", "program": "dft", "energy_above_hull_meV_per_atom": 0, "band_gap_eV": 5.88, "magnetic_order": "none"}, "notes_on_the_results": {"notes": ["Other k-points, in another valley or along a flat band, lie so near an edge in energy that whether the gap is direct is too close to tell. Taken at face value, the valence band is 0.02 eV lower at the zone-boundary point k = (0.5, 0.5, 0) than at Γ, and the conduction band is about as high at a point near k = (0, 0.6, 0) as at the zone-boundary point k = (0.5, 0.5, 0).", "On 18 k-points, with the screening and the empty bands cut off at 100 eV, G₀W₀'s gap is an unconverged 7.77 eV. Extrapolating the mesh, from 12 and 18 points, changes that by −0.01 eV. Extrapolating the basis, by runs with harder PAW files and cutoffs of up to 260 eV on a coarser mesh, and by a remainder that is fitted to higher cutoffs in small cells, changes it by +0.48 eV. An edge lies between the mesh's points, where the correction is interpolated. The numerical error is about ±0.11 eV, mostly from the basis.", "Leaving out phonons usually makes so wide a gap wider than the real one, but G₀W₀ itself can fall short here, and the two errors then partly cancel: against measured gaps with the phonons' narrowing removed, G₀W₀ from r²SCAN was 0.3 eV too narrow in MgO and 0.9 in LiF.", "Spin–orbit coupling changes r²SCAN's gap by under 0.02 eV."]}, "run_times": {"this_property": ["G₀W₀@r²SCAN quasiparticle energies with their ground state, 3 runs (30 atoms): from 27 s (12 k-points, 839 bands, 100 eV screening cutoff) to 44 s (4 k-points, 1,670 bands, 165 eV screening cutoff) on 16 vCPUs (Intel Xeon), summing to 1.9 min.", "G₀W₀@r²SCAN quasiparticle energies with their ground state, 2 runs (30 atoms, 4 k-points): 48 s (839 bands, 100 eV screening cutoff) and 50 s (895 bands, 105 eV screening cutoff) on 4 vCPUs (AMD EPYC).", "G₀W₀@r²SCAN quasiparticle energies with their ground state (30 atoms, 4 k-points, 3,209 bands, 260 eV screening cutoff): 40 s on 60 vCPUs (AMD EPYC).", "r²SCAN single point with band energies (30 atoms, 36 k-points, bands at 8 k-points): 15 s on 4 vCPUs (Intel Xeon 6975P-C).", "r²SCAN+SOC single point with band energies (30 atoms, 36 k-points, with a search for the band edges over many further k-points): 28 s on 16 vCPUs (Intel Xeon).", "Together these used 85 vCPU-minutes."]}}